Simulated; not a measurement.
{"material": "amorphous SiO₂/largely crystalline HfO₂ with an oxide layer of 50% Ta and 50% Zr, at 10.9×10¹⁴ cations/cm²", "family": "thinner and thicker dipole layers between amorphous silica and largely crystalline hafnia", "design": {"dopant": "Ta", "codopant": "Zr", "share": 50, "cations": 12}, "added_cations_1e14_per_cm2": {"Ta": 5.44, "Zr": 5.44}, "method": "Learned potentials made this structure. NEP89 quenched the two films, and PET-MAD relaxed them, and then, with every mass set to 25 u, melted the middle of the stack at 5000 K, held it at 3200 K for 4.5 ps, cooled it to 1400 K in 9 ps and then to 100 K, and relaxed it. r²SCAN at 500 eV (PAW, Γ point, dipole correction) then relaxed it for up to 12 steps, towards 0.12 eV/Å. Atoms tagged 0 stayed where the potentials put them, and those tagged 2 moved as one body. The undoped stacks' and crystalline oxides' values were calculated beforehand in the DFT code, with the same PAW files. A threshold shift is the vacuum step of a blank, which is the same stack with a layer of HfO₂, less this stack's. The blank's layer has as many cations as this one. What HSE06 adds to the blank is taken from a blank with eight. No cell was tested for whether bonds still join the silica to the hafnia.", "check_against_measurements": "At this dose the method failed its check. With La, Al and Y, mean shifts from the blank were 0.37 V off, where predicting no shift gives 0.29, though the three came out in the measured order. From the stack with no layer, which wasn't the check's zero, they were 0.20 V off. The measured values were interpolated or scaled from other doses, and the other elements and quantities are unchecked at this one. Measured with Ta alone, in other stacks: about +0.1 V from a cap of unknown dose (Sato et al., VLSI Symposium 2008). No measured shift was compared for Zr.", "limits": "There is no silicon channel, gate metal or fixed charge, and the layer was put at the interface by hand. The potentials have no explicit long-range electrostatics. PET-MAD's energies favour large dipoles more than r²SCAN's do, so it probably exaggerates differences between layers. The slab's free faces can set its gap. The melt's height is fixed by an assumed volume for each oxide, which the added thickness mostly repeats.", "note": "This is one small glass. Its step scatters from glass to glass by 0.6 to 1.2 V, depending on the layer, so only the mean of many is a prediction. A state's shares are as the DFT code divides it among the atoms, and another division would give other shares.", "zero_of_the_shifts": "The blank only adds HfO₂ to HfO₂, which should shift nothing, yet its vacuum step lies 0.41 ± 0.05 V from that of the stack with no layer, for an unknown cause. So the zero of these shifts is unsure by about that much, and those from the blank were mostly more negative than the measured ones. This layer's mean shift is negative from the blank and positive from the stack with no layer, so the calculation doesn't show which way it moves a threshold.", "threshold_shift_of_all_cells_V": {"mean": -0.177, "standard_error": 0.065, "cells": 128, "mean_from_the_stack_with_no_layer": 0.232}, "r2SCAN": {"vacuum_step_hafnia_less_silica_eV": -1.941, "slab_gap_eV": 4.094, "highest_filled_state_shares": {"O": 0.96, "Si": 0.01, "Hf": 0.01, "Ta": 0.01, "Zr": 0.01}, "lowest_empty_state_shares": {"O": 0.32, "Si": 0.01, "Hf": 0.03, "Ta": 0.58, "Zr": 0.06}, "threshold_shift_V": -0.006, "largest_force_left_eV_per_angstrom": 0.12, "dopants": {"Ta": {"effective_coordination_number": 5.4, "oxygen_bond_angstrom": 1.953, "share_of_its_oxygens_on_Si": 0.22, "share_of_its_oxygens_on_Hf": 0.41}, "Zr": {"effective_coordination_number": 4.99, "oxygen_bond_angstrom": 2.072, "share_of_its_oxygens_on_Si": 0.28, "share_of_its_oxygens_on_Hf": 0.45}}, "Si_O_Si_bridges": 41, "oxygens_on_one_Si": 14, "O_O_bonds": 0}, "structure_from_the_learned_potentials": {"cell_angstrom": [10.5, 10.5, 31.0], "elements": "O O O O O Si O Si O O O O Si O Si O Si O Si O O O O Si O Si Si Si O Si O O O Si O Si Si O Si Si O O Si O O Si O Si O O O O O O O Si Si O O O O Si O O O O O O Si O O Si O O O O Hf O Hf Hf Hf Hf O O O O O O O Hf O O O O O O Hf O Hf Hf O O O O O O Hf O O O O Hf O Hf O O O Hf O Hf O O O O Hf O O O O O Hf Hf Hf O O Hf Hf O O Hf O Hf Hf Hf O O Ta O O Zr O O O O O Zr O Ta O Ta O O Zr O O Ta Ta O O O O Zr O Ta O O O O Zr O O O Zr", "tags": "111010001010100110011111111010010001111111010010001100111010000001000010112111222221212221211121221211112122112121212222221122122212111112112112111111111111111111111111111111111111111", "positions_angstrom": [[7.773, 1.823, 11.555], [2.797, 7.46, 9.896], [5.256, 6.924, 10.902], [7.817, 4.798, 8.171], [0.88, 9.641, 11.646], [1.522, 1.25, 6.42], [5.402, 3.393, 7.914], [4.64, 0.647, 6.551], [6.224, 6.198, 18.125], [2.52, 8.545, 5.6], [3.925, 4.891, 9.898], [1.077, 5.396, 6.901], [5.662, 0.701, 9.626], [9.558, 6.74, 8.132], [8.636, 4.002, 7.014], [9.615, 0.97, 9.594], [2.309, 10.333, 11.391], [3.071, 0.876, 6.306], [10.462, 2.067, 8.773], [3.379, 9.568, 12.377], [0.225, 0.071, 16.298], [7.53, 6.753, 9.82], [7.24, 0.382, 9.457], [10.483, 7.048, 14.4], [6.596, 4.593, 11.264], [10.077, 9.645, 12.593], [4.927, 10.058, 12.307], [1.106, 8.886, 6.317], [7.466, 6.828, 12.4], [4.436, 5.568, 5.919], [0.708, 10.421, 5.857], [0.471, 3.023, 10.032], [4.964, 9.688, 5.917], [10.241, 6.297, 6.712], [1.336, 2.779, 5.814], [0.311, 1.052, 15.005], [3.751, 6.37, 10.636], [8.807, 9.917, 11.591], [1.994, 5.339, 12.757], [8.376, 0.649, 10.588], [5.727, 5.97, 14.406], [9.353, 5.019, 10.249], [2.011, 4.146, 6.447], [5.398, 2.134, 10.385], [1.316, 8.785, 7.944], [4.153, 4.334, 8.398], [1.012, 5.217, 11.496], [5.995, 3.208, 6.39], [0.04, 7.7, 5.934], [4.352, 5.691, 7.54], [0.484, 7.595, 15.884], [9.887, 2.369, 15.204], [7.597, 3.036, 6.284], [9.241, 5.176, 6.045], [2.671, 10.079, 9.804], [10.387, 4.119, 11.088], [6.692, 6.217, 11.082], [9.753, 3.099, 7.756], [5.728, 8.985, 13.263], [5.626, 4.54, 5.525], [3.855, 8.33, 7.839], [4.02, 8.399, 6.209], [4.667, 7.1, 5.473], [5.421, 1.825, 5.785], [1.115, 1.322, 7.965], [5.268, 10.039, 10.716], [2.792, 3.655, 7.8], [5.012, 0.698, 8.135], [2.661, 8.774, 8.861], [3.067, 4.83, 5.405], [3.276, 6.091, 12.158], [8.626, 5.834, 9.1], [2.425, 1.38, 11.805], [7.014, 2.941, 19.737], [2.195, 1.979, 25.594], [9.022, 5.912, 18.139], [3.909, 9.348, 21.436], [5.659, 8.254, 21.545], [7.445, 8.377, 25.167], [2.193, 5.791, 24.072], [0.444, 8.378, 25.17], [0.445, 3.127, 25.169], [7.445, 6.904, 23.779], [2.146, 0.269, 21.823], [0.444, 9.629, 23.585], [4.547, 2.322, 15.273], [0.445, 1.656, 23.779], [5.696, 7.232, 25.593], [0.445, 4.378, 23.586], [5.679, 6.703, 20.155], [9.192, 9.671, 25.54], [1.875, 6.086, 18.127], [0.381, 5.481, 20.051], [0.79, 4.607, 16.306], [9.194, 1.979, 25.593], [4.089, 2.694, 20.048], [3.945, 8.377, 25.17], [7.444, 1.654, 23.779], [7.267, 4.381, 18.06], [5.694, 5.79, 24.071], [5.708, 5.487, 21.915], [9.183, 2.962, 21.411], [2.155, 5.502, 21.882], [9.198, 8.249, 21.7], [2.194, 7.23, 25.595], [9.228, 0.245, 21.91], [5.694, 0.541, 24.069], [9.194, 7.23, 25.594], [5.699, 0.269, 21.88], [0.355, 7.996, 19.778], [3.942, 4.377, 23.588], [0.406, 9.482, 21.374], [7.444, 9.628, 23.583], [2.186, 6.74, 20.098], [3.942, 9.627, 23.586], [2.19, 2.946, 21.646], [2.192, 9.672, 25.543], [2.194, 0.542, 24.07], [0.445, 6.905, 23.78], [9.194, 0.542, 24.068], [5.694, 1.981, 25.594], [5.694, 4.422, 25.545], [0.34, 0.437, 19.843], [9.198, 5.492, 21.955], [7.444, 3.126, 25.17], [3.945, 1.655, 23.78], [7.458, 5.383, 20.072], [3.944, 6.903, 23.783], [7.442, 4.378, 23.586], [2.191, 4.422, 25.546], [7.393, 4.063, 21.545], [9.195, 5.791, 24.07], [7.505, 9.426, 21.436], [3.529, 7.661, 16.471], [4.046, 0.012, 16.63], [2.23, 1.588, 20.057], [3.956, 4.118, 21.51], [9.194, 4.42, 25.543], [2.202, 8.241, 21.528], [0.365, 8.987, 17.391], [5.695, 9.672, 25.542], [0.496, 4.092, 21.51], [9.19, 6.769, 20.292], [3.944, 3.126, 25.17], [1.463, 6.358, 13.985], [7.529, 7.935, 15.48], [5.586, 4.073, 15.172], [3.947, 5.511, 20.058], [3.959, 7.967, 19.584], [8.984, 3.878, 14.343], [10.157, 0.284, 13.715], [3.876, 4.867, 15.686], [7.089, 3.269, 13.816], [9.001, 8.947, 17.921], [5.113, 1.093, 12.837], [0.112, 4.556, 18.118], [2.699, 2.017, 18.027], [3.915, 8.95, 17.698], [1.865, 1.38, 14.716], [5.667, 1.513, 20.29], [7.483, 7.918, 19.851], [9.712, 3.642, 12.483], [9.184, 1.725, 19.836], [4.801, 3.627, 13.17], [9.024, 3.163, 18.244], [6.181, 2.869, 12.011], [6.63, 7.472, 13.942], [5.842, 8.919, 17.874], [5.722, 2.889, 21.835], [2.172, 3.912, 13.438], [0.655, 2.993, 19.644], [2.321, 5.943, 16.144], [5.634, 1.257, 18.357], [4.318, 1.819, 17.16], [2.127, 9.343, 18.262], [5.543, 3.525, 17.17], [3.986, 0.218, 19.974], [7.487, 0.456, 20.056], [7.417, 7.833, 17.559], [9.997, 8.206, 13.375], [9.403, 5.874, 14.425], [7.43, 4.457, 15.967], [3.193, 2.204, 13.49]]}, "structure_after_r2SCAN": {"cell_angstrom": [10.5, 10.5, 31.0], "elements": "O O O O O Si O Si O O O O Si O Si O Si O Si O O O O Si O Si Si Si O Si O O O Si O Si Si O Si Si O O Si O O Si O Si O O O O O O O Si Si O O O O Si O O O O O O Si O O Si O O O O Hf O Hf Hf Hf Hf O O O O O O O Hf O O O O O O Hf O Hf Hf O O O O O O Hf O O O O Hf O Hf O O O Hf O Hf O O O O Hf O O O O O Hf Hf Hf O O Hf Hf O O Hf O Hf Hf Hf O O Ta O O Zr O O O O O Zr O Ta O Ta O O Zr O O Ta Ta O O O O Zr O Ta O O O O Zr O O O Zr", "tags": "111010001010100110011111111010010001111111010010001100111010000001000010112111222221212221211121221211112122112121212222221122122212111112112112111111111111111111111111111111111111111", "positions_angstrom": [[7.796, 1.878, 11.449], [2.76, 7.466, 9.885], [5.236, 6.957, 10.825], [7.817, 4.798, 8.171], [0.846, 9.678, 11.563], [1.522, 1.25, 6.42], [5.402, 3.393, 7.914], [4.64, 0.647, 6.551], [6.181, 6.042, 17.829], [2.52, 8.545, 5.6], [3.9, 4.894, 9.897], [1.077, 5.396, 6.901], [5.667, 0.678, 9.596], [9.558, 6.74, 8.132], [8.636, 4.002, 7.014], [9.616, 0.958, 9.56], [2.267, 10.387, 11.325], [3.071, 0.876, 6.306], [10.462, 2.067, 8.773], [3.326, 9.677, 12.36], [0.239, 0.094, 16.226], [7.522, 6.792, 9.747], [7.236, 0.343, 9.424], [10.389, 7.094, 14.321], [6.573, 4.628, 11.153], [10.051, 9.675, 12.521], [4.889, 10.104, 12.255], [1.106, 8.886, 6.317], [7.449, 6.852, 12.302], [4.436, 5.568, 5.919], [0.708, 10.421, 5.857], [0.473, 3.029, 10.01], [4.964, 9.688, 5.917], [10.241, 6.297, 6.712], [1.336, 2.779, 5.814], [0.294, 1.069, 14.935], [3.736, 6.387, 10.596], [8.763, 9.943, 11.558], [1.953, 5.416, 12.657], [8.37, 0.655, 10.534], [5.689, 5.976, 14.302], [9.304, 5.017, 10.27], [2.011, 4.146, 6.447], [5.405, 2.131, 10.304], [1.316, 8.785, 7.944], [4.153, 4.334, 8.398], [1.023, 5.252, 11.371], [5.995, 3.208, 6.39], [0.04, 7.7, 5.934], [4.352, 5.691, 7.54], [0.365, 7.603, 15.815], [9.815, 2.336, 15.156], [7.597, 3.036, 6.284], [9.241, 5.176, 6.045], [2.682, 10.098, 9.768], [10.393, 4.131, 11.046], [6.671, 6.249, 10.989], [9.753, 3.099, 7.756], [5.67, 9.019, 13.196], [5.626, 4.54, 5.525], [3.855, 8.33, 7.839], [4.02, 8.399, 6.209], [4.667, 7.1, 5.473], [5.421, 1.825, 5.785], [1.115, 1.322, 7.965], [5.24, 10.024, 10.672], [2.792, 3.655, 7.8], [5.012, 0.698, 8.135], [2.661, 8.774, 8.861], [3.067, 4.83, 5.405], [3.267, 6.157, 12.128], [8.626, 5.834, 9.1], [2.363, 1.45, 11.684], [7.0, 2.686, 19.383], [2.149, 1.646, 25.214], [9.004, 5.794, 17.852], [3.849, 9.059, 21.046], [5.603, 7.975, 21.203], [7.399, 8.044, 24.787], [2.147, 5.458, 23.692], [0.398, 8.045, 24.79], [0.399, 2.793, 24.789], [7.399, 6.571, 23.399], [2.099, -0.034, 21.395], [0.398, 9.295, 23.205], [4.54, 2.256, 15.025], [0.399, 1.322, 23.4], [5.65, 6.899, 25.213], [0.399, 4.045, 23.207], [5.613, 6.457, 19.814], [9.146, 9.338, 25.161], [1.846, 5.752, 17.826], [0.337, 5.227, 19.731], [0.602, 4.578, 15.909], [9.147, 1.646, 25.213], [4.05, 2.418, 19.653], [3.899, 8.044, 24.791], [7.397, 1.321, 23.399], [7.204, 4.22, 17.779], [5.648, 5.457, 23.691], [5.658, 5.173, 21.54], [9.139, 2.66, 20.998], [2.125, 5.173, 21.516], [9.183, 7.953, 21.358], [2.148, 6.897, 25.216], [9.191, -0.068, 21.556], [5.647, 0.208, 23.689], [9.148, 6.897, 25.215], [5.645, -0.034, 21.515], [0.299, 7.77, 19.357], [3.896, 4.043, 23.208], [0.352, 9.21, 20.993], [7.398, 9.294, 23.204], [2.165, 6.434, 19.775], [3.896, 9.294, 23.206], [2.14, 2.628, 21.23], [2.146, 9.339, 25.164], [2.148, 0.208, 23.69], [0.399, 6.572, 23.4], [9.148, 0.209, 23.688], [5.648, 1.648, 25.214], [5.648, 4.089, 25.166], [0.229, 0.137, 19.397], [9.146, 5.163, 21.593], [7.398, 2.793, 24.79], [3.898, 1.321, 23.401], [7.42, 5.144, 19.742], [3.898, 6.57, 23.403], [7.396, 4.044, 23.206], [2.145, 4.088, 25.166], [7.352, 3.773, 21.176], [9.148, 5.458, 23.691], [7.474, 9.157, 21.077], [3.398, 7.555, 16.209], [4.023, -0.137, 16.275], [2.167, 1.296, 19.615], [3.91, 3.805, 21.125], [9.148, 4.087, 25.163], [2.13, 7.935, 21.177], [0.28, 8.999, 17.333], [5.649, 9.339, 25.163], [0.448, 3.772, 21.128], [9.148, 6.489, 19.964], [3.898, 2.793, 24.791], [1.375, 6.436, 13.851], [7.563, 7.951, 15.275], [5.573, 4.048, 14.953], [3.906, 5.234, 19.701], [3.887, 7.702, 19.266], [9.016, 3.905, 14.281], [10.165, 0.305, 13.64], [3.843, 4.774, 15.512], [7.097, 3.268, 13.673], [8.864, 8.983, 17.709], [5.106, 1.148, 12.724], [0.058, 4.389, 17.754], [2.643, 1.815, 17.654], [3.865, 8.845, 17.409], [1.83, 1.468, 14.613], [5.639, 1.226, 19.932], [7.45, 7.676, 19.55], [9.79, 3.634, 12.457], [9.103, 1.52, 19.357], [4.779, 3.679, 13.028], [8.966, 3.021, 17.884], [6.189, 2.891, 11.894], [6.579, 7.487, 13.812], [5.774, 8.733, 17.615], [5.679, 2.578, 21.467], [2.156, 4.017, 13.387], [0.59, 2.712, 19.246], [2.268, 5.826, 15.862], [5.648, 1.052, 17.98], [4.302, 1.664, 16.85], [2.143, 9.305, 18.082], [5.527, 3.389, 16.914], [4.013, -0.058, 19.581], [7.435, 0.214, 19.728], [7.413, 7.723, 17.324], [9.946, 8.246, 13.284], [9.311, 5.922, 14.265], [7.416, 4.456, 15.76], [3.132, 2.269, 13.352]]}, "run_times": ["melt and quench of 2 cells with the learned potential PET-MAD, 64 runs (183 atoms): 2,191 to 5,471 s each on 4 vCPUs (AMD EPYC, Intel Xeon).", "r²SCAN relaxation, 128 runs (183 atoms): 156 to 1,100 s each on 16 vCPUs (AMD EPYC, Intel Xeon).", "HSE06 single point, 4 runs (183 atoms): 549 to 808 s each on 16 vCPUs (AMD EPYC)."]}